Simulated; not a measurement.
{"formula": "Hg2GeSiP4", "space_group": "I-4", "property": "second-order optical susceptibility", "method": {"name": "r²SCAN perturbation theory to third order, for the electrons at low frequency with the ions held", "program": "The DFT code, with our own scripts for the figures over directions", "known_error": "In our tests on CdTe, ZnGeP₂, GaAs and ZnO, whose gaps in r²SCAN are under 1.5 eV, the largest entries were 1.2, 1.2, 1.35 and 3.2 times those measured with infrared light (ZnO's by Zu et al., arXiv:2304.14532), and a smaller entry was far rougher."}, "notes": ["The response has local fields but no excitons, and keeps r²SCAN's own gap, which is about 1.0 eV on its k-mesh, though a mesh can miss the band edges.", "d is half of χ⁽²⁾, in Voigt's notation with x, y and z along a, b and c. Symmetry, and Kleinman's at low frequency, gives the entries that aren't listed, and all change sign in the inverted crystal.", "A powder's d is Kurtz and Perry's root mean square over orientations, which ignores phase matching. The largest d is a size, without its sign.", "The tests that give the known error had no compound of Hg.", "The values leave out spin–orbit coupling."], "caution": "The crystal's structure or ground state is in some doubt; see the notes after the results.", "values": {"powder_d_pm_per_V": 158, "largest_d_with_pump_and_harmonic_polarised_alike_pm_per_V": 216, "light_polarised_for_that_d": "at θ = 55° from z and φ = −42° from x", "d_pm_per_V": {"d14": 186, "d31": -19.7}, "refractive_indices_for_light_polarised": {"across c": 3.629, "along c": 3.588}, "miller_ratio_pm_per_V": 0.09}, "structure": {"cell": {"a": 5.691, "c": 10.748}, "sites": [["Hg", "2a", 0, 0, 0], ["Hg", "2c", 0, 0.5, 0.25], ["Ge", "2b", 0, 0, 0.5], ["Si", "2d", 0, 0.5, 0.75], ["P", "8g", 0.2124, 0.2562, 0.628]], "relaxed_in": "r²SCAN", "starting_structure": "a calculated one from the Open Quantum Materials Database"}, "ground_state": {"method": "r²SCAN", "program": "dft", "energy_above_hull_meV_per_atom": 4, "magnetic_order": "none"}, "notes_on_the_results": {"notes": ["Miller's ratio is the powder's d over the cube of the mean linear susceptibility. The run bounds its own numerical error at 0.05 pm/V in an entry of d.", "The remaining notes are on the crystal's structure and ground state.", "Without spin–orbit coupling, a narrow gap in r²SCAN of a compound of Sb, Te, Hg or Tl can be too wide as well as too narrow."]}, "run_times": {"this_property": ["r²SCAN DFPT Raman tensors and χ⁽²⁾ with their ground state (8 atoms, 4×4×4 k-mesh, 9×9×9 k-mesh for the density and further k-points of its own for the field's response): 18 min on 16 vCPUs (AMD EPYC)."]}}